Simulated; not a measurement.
{"formula": "Mg8RhBi2", "space_group": "C2/m", "property": "optical response and colour of a metal", "method": {"name": "r²SCAN", "program": "dft", "known_error": "In our tests on 21 metals, its reflectance near 633 nm missed the measured one by 4 percentage points in the median, but by 19 to 28 in copper, TiN and AuAl₂, and in an earlier test by 38 in VN."}, "notes": ["The spectrum is that of independent particles, without local fields or spin–orbit coupling. The free electrons' damping isn't calculated, but taken as 0.1 eV. The transitions between bands are smeared by 0.1 eV, and their lifetimes, which would smooth peaks and dips, are left out.", "A reflectance is a flat surface's at normal incidence, and the colour is that of its mirror reflection in daylight. They and ε are means over polarisations. The film is free-standing and has that mean ε, and the sunlight is AM1.5G. The sphere is far smaller than the wavelength, and a value for a range is a mean over photon energy.", "The lowest plasmon is taken as the first energy at which ε₁ rises through zero with an ε₂ under 2, or under 5 if that zero is sharp. The strongest peak of energy loss can lie far higher. Over 8 eV ε₁ often grazes zero, so the plasmon can be many eV wide, and another zero could have counted. Its energy hasn't been tested against measurement."], "values": {"unscreened_plasma_energy_of_free_electrons_eV": 3.74, "least_unscreened_plasma_energy_over_polarisations_eV": 2.06, "polarisation_of_plasmon_and_onset": "in the direction in which the crystal conducts best", "lowest_plasmon_eV": 11.82, "interband_onset_eV": null, "reflectance_percent": {"450 nm": 58, "550 nm": 59, "633 nm": 56, "650 nm": 55}, "permittivity_at_633_nm": {"ε1": 5.0, "ε2": 26}, "interband_ε2": {"0.5 eV": 24, "0.75 eV": 29, "1 eV": 27, "1.25 eV": 25, "1.5 eV": 23, "2 eV": 26, "3 eV": 16, "5 eV": 4.4}, "colour_CIELAB": {"L*": 81, "a*": -2, "b*": 0, "C*": 2}, "sunlight_absorbed_by_an_opaque_piece_percent": 43, "daylight_through_a_10_nm_film_percent": 17, "width_of_hyperbolic_range_eV": 0.07, "absorption_of_a_small_sphere_in_water_um2_per_um3": {"400 to 700 nm": 12, "700 to 1350 nm": 4.8}, "mean_interband_ε2_from_800_to_2500_nm": 26}, "structure": {"cell": {"a": 15.694, "b": 4.527, "c": 7.945, "beta": 116.17}, "sites": [["Mg", "4i", 0.136, 0, 0.3694], ["Mg", "4i", 0.1584, 0, 0.9148], ["Mg", "4i", 0.381, 0, 0.8869], ["Mg", "4i", 0.4935, 0, 0.2805], ["Rh", "2a", 0, 0, 0], ["Bi", "4i", 0.3251, 0, 0.3481]], "relaxed_in": "r²SCAN", "starting_structure": "a calculated one from the Alexandria database"}, "ground_state": {"method": "r²SCAN", "program": "dft", "energy_above_hull_meV_per_atom": 111, "magnetic_order": "none"}, "notes_on_the_results": {"notes": ["The free electrons' plasma energy is 3.74 eV (4.5 nearly perpendicular to the ab plane, 4.2 along b and 2.1 at 6° from a). The plasmon is given for light polarised in the direction in which the crystal conducts best. With the transitions between bands, the lowest plasmon lies at 11.82 eV, where that polarisation's ε₁ rises through zero and ε₂, with the free electrons' part, is 0.40.", "Up to 8 eV, the mean ε₂ of the transitions between bands has a local peak of 27 at 2.0 eV. For light polarised in the direction in which the crystal conducts best, the ε₂ of the transitions between bands is already over 1 at 0.3 eV, the lowest energy that is looked at, so no onset is given. A clear window, in which it stays under 1 just above the plasmon, is looked for only where the plasmon lies under 5 eV.", "At 633 nm, by axis, ε is −7.1 + 28i perpendicular to the ab plane, 6.8 + 18i along b and 16 + 34i along a. Depending on the polarisation, the reflectance runs from 47 to 63%, a contrast of 15 points by the unrounded values.", "The absorption of a small sphere of it in water has no strong, clear peak between 0.5 and 5 eV, but rises to 101 μm² per μm³ by 5 eV. The sphere's plasmon needs ε₁ near −3.5 and a small ε₂.", "From 0.54 eV to 0.61 eV the crystal is hyperbolic: ε₁ is negative for one polarisation and positive for another, and in both larger in size than ε₂. The loss matters least at 0.59 eV, where ε is −30 + 28i along b and 21 + 20i at 16° from a. Its lower end is set by the positive ε₁, and just beyond it ε is 18 + 19i at 15° from a. Its upper end is set by the negative ε₁, and just beyond it ε is −27 + 27i along b."]}, "run_times": {"this_property": ["r²SCAN single point with independent-particle optics (11 atoms, 240 k-points, 60-point k-mesh for the optics, 142 bands, k·p interpolation between the k-points): 53 s on 16 vCPUs (Intel Xeon)."]}}